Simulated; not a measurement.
{"formula": "Cr2AlB2", "space_group": "Cmmm", "property": "magnetic ground state among collinear orders", "method": {"name": "r²SCAN", "program": "dft", "known_error": "On metals of V to Ni other than oxides and halides in our tests, it told rightly whether a magnet has a net moment or is an antiferromagnet in 82 of 96, made strong magnets' net moments 14% too large on average, and gave moments to 13 of 22 that have no magnetic order."}, "notes": ["The moments are spins alone, and a site's is that within a sphere whose radius is about 0.4 of its atom's shortest bond.", "Plain r²SCAN's moments in the antiferromagnetic metals that we tested were about right where the measured ones are large, but 1 to 2 μB too high where those are about 2 μB or less. Plain r²SCAN also gives moments, small or large, to many metals that have no magnetic order."], "caution": "Some of these results are doubtful; see the notes after them.", "structure": {"cell": {"a": 2.921, "b": 11.011, "c": 2.929}, "sites": [["Cr", "4i", 0, 0.1478, 0], ["Al", "2c", 0.5, 0, 0.5], ["B", "4j", 0, 0.2944, 0.5]], "relaxed_in": "r²SCAN", "starting_structure": "a calculated one from the Materials Project"}, "values": {"magnetic_order": "antiferromagnetic", "kind_of_order_is_decided_in_this_method": true, "net_moment_μB_per_formula_unit": 0.0, "site_moments_μB": {"Cr": [0.91, -0.91]}, "list_of_orders": [{"order": "spins opposed in half of the Cr–Cr pairs at 2.67 Å, all at 2.91 Å, all at 2.93 Å and all at 3.25 Å (0.7 μB on Cr)", "energy_meV_per_magnetic_atom": -3.7}, {"order": "parallel spins (0.5 μB on Cr)", "energy_meV_per_magnetic_atom": 0}, {"order": "spins opposed in none of the Cr–Cr pairs at 2.67 Å, none at 2.91 Å, none at 2.93 Å and all at 3.25 Å (0.5 μB on Cr)", "energy_meV_per_magnetic_atom": 2.1}, {"order": "spins opposed in half of the Cr–Cr pairs at 2.67 Å, all at 2.91 Å, none at 2.93 Å and all at 3.25 Å (0.6 μB on Cr)", "energy_meV_per_magnetic_atom": 3.3}]}, "ground_state": {"method": "r²SCAN", "program": "dft", "energy_above_hull_meV_per_atom": 0}, "notes_on_the_results": {"notes": ["By their coarse meshes of k-points, the list's energies can be several meV off.", "Spins are opposed in half of the Cr–Cr pairs at 2.68 Å and in 3/4 at 2.93 Å.", "This is the lowest state found from 18 collinear starts and from another calculation's result. The list's distances and energies, per Cr, are from rougher runs with fewer k-points, on the structure relaxed from parallel spins. The order that ends lowest has half at 2.67 Å, all at 2.91 Å, half at 2.93 Å and all at 3.25 Å opposed. With the two compared states relaxed and with the full k-points, this state lies 29 meV per Cr below parallel spins. The order that is lowest in the list ends 24 meV per Cr above this one. The list leaves out further states.", "The search for the ground state also went on from the structure and moments of another calculation of this crystal, which had ended lower than its usual starts, and whose times aren't counted here."]}}